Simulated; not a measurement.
{"formula": "Cs2NaAu3(CN)6", "space_group": "P6_3/mmc", "property": "lattice thermal conductivity", "of": {"temperature_K": 600}, "method": {"name": "the phonons' Boltzmann equation with three-phonon, four-phonon and isotope scattering, and wave-like tunnelling between branches, on forces from r²SCAN", "program": "The DFT code, phono3py 4.13 and FourPhonon 1.3, with our own scripts for the force constants", "known_error": "In our tests near 300 K, some in PBEsol, crystals that were too anharmonic for this method or had imaginary modes came out at 0.3 to 4 times the measured value."}, "notes": ["The crystal is taken as perfectly ordered, and any mixing of its elements on one kind of site, as in a solid solution, would usually lower the conductivity, and greatly if their masses differ widely.", "Wavevectors q are in the reciprocal axes of the conventional cell.", "The values leave out spin–orbit coupling.", "The remaining notes are on the crystal's structure and ground state.", "The gap in r²SCAN is typically 20 to 30% too narrow, by our tests.", "With spin–orbit coupling a gap in r²SCAN is usually too narrow, so it needn't be nearer the real one than the gap without."], "caution": "Some of these results are doubtful; see the notes after them.", "values": {"conductivity_W_per_m_K": null}, "structure": {"cell": {"a": 6.981, "c": 18.354}, "sites": [["Cs", "4f", "1/3", "2/3", 0.0594], ["Na", "2a", 0, 0, 0], ["Au", "6h", 0.8288, 0.6576, 0.25], ["C", "12k", 0.1685, 0.337, 0.6424], ["N", "12k", 0.1644, 0.3288, 0.5792]], "relaxed_in": "r²SCAN", "starting_structure": "a calculated one from the Materials Project"}, "ground_state": {"method": "r²SCAN", "program": "dft", "energy_above_hull_meV_per_atom": 104, "magnetic_order": "none"}, "notes_on_the_results": {"notes": ["The conductivity isn't settled, since at 600 K the calculated widths of its phonons are on average 71.7% of their frequencies, counting none as over 100%, and we trust this perturbation theory only up to 8%. Without four-phonon scattering, whose calculated rates are unsure once they are so high, the mean width would be 10.2%. The fitted force constants give no imaginary phonon.", "The solution itself came to 1.46 W/(m K), as a mean over directions. That and the figures below may be far off, and count as no values. In our tests, crystals that were too anharmonic mostly came out at 0.4 to 0.9 times their measured conductivities, but CuI at 4 times. The force constants were fitted to the forces in 40 randomly displaced supercells, with Born charges found by perturbation theory with r²SCAN.", "By direction, the solution came to 0.10 W/(m K) in the plane of a and b, and 4.19 along c.", "The heat capacity is 1.69 MJ/(m³ K). In displacements as large as classical thermal motion's, the cubic forces are 26% of the harmonic ones. The strongest bonds set that figure, which says little of a loosely held atom. Over all the modes, most of which carry little heat, the phonons' widths are on average 71.7% of their frequencies, and would be 10.2% without four-phonon scattering. Four-phonon collisions make 68% of the scattering of those that carry the heat.", "Half of the heat is carried by phonons below 20 cm⁻¹, and nine tenths below 108, in a spectrum that reaches 2222 and whose widest gap runs from 471 to 2190. Half is carried by free paths of over 1.2 nm, in modes that hold 0.70% of the heat capacity. Half is carried by phonons that are faster than 1.2 km/s, and half by those that live longer than 0.93 ps. These medians follow whichever modes still carry the heat, so more scattering can raise them. Those figures are of the mean over directions. In the worst one, half of the heat is carried by modes that hold 0.20% of the heat capacity, and the carriers' velocities have a median component that way of 0.82 km/s, and their lifetimes a median of 1.9 ps. In the best, those are 0.78%, 1.2 km/s and 0.40 ps.", "By frequency, in steps of 20 cm⁻¹ from zero, the shares of the heat are 49, 30, 6, 2, 2, 2, 1, 1 and 1%, with 5% above 180. By branch, counted from the lowest at each wavevector, the first 6 carry 29, 23, 11, 2, 10 and 0%, and the other 102 together 25%.", "These are the 8 modes with the largest shares of the heat on this mesh of 147 wavevectors, each with its number of equivalent wavevectors, its frequency, speed and lifetime, and their joint share: branch 1 at q = (1/7, 0, 0), ×6, 5 cm⁻¹, 0.76 km/s, 17 ps, 9.8%; branch 2 at q = (1/7, 0, 0), ×6, 10 cm⁻¹, 1.2 km/s, 5.8 ps, 8.6%; branch 3 at q = (1/7, 0, 0), ×6, 16 cm⁻¹, 1.8 km/s, 2.0 ps, 6.6%; branch 5 at q = (1/7, 0, 1/3), ×12, 25 cm⁻¹, 3.0 km/s, 0.40 ps, 6.0%; branch 1 at q = (1/7, 0, 1/3), ×12, 12 cm⁻¹, 1.2 km/s, 1.9 ps, 4.3%; branch 2 at q = (1/7, 1/7, 1/3), ×12, 20 cm⁻¹, 1.6 km/s, 1.1 ps, 3.7%; branch 1 at q = (2/7, 0, 0), ×6, 12 cm⁻¹, 1.0 km/s, 4.7 ps, 3.2%; branch 2 at q = (1/7, 0, 1/3), ×12, 16 cm⁻¹, 1.5 km/s, 0.80 ps, 2.9%. The modes nearest Γ also stand for the longer waves that the mesh misses, so their shares, and those of the lowest frequencies, depend on the mesh. The four-phonon rates are sampled at random, so the lifetime and share of a mode that is scattered mostly that way can be far off.", "It would be 17% higher without four-phonon scattering, the same with one isotope of each element, and the same by relaxation times. Tunnelling between modes gives 97% of it, or 1.4 W/(m K), which is left out of the shares of the heat above. In grains of 100 nm, whose walls scatter every phonon, it is 1.46 W/(m K), or 100% as much. That includes 1.4 W/(m K) of tunnelling, which was calculated again with the walls' scattering added to the modes' widths. Of the heat in those grains, tunnelling aside, half is carried below 20 cm⁻¹ and nine tenths below 110, and the lowest three branches carry 62%. With tunnelling, the conductivity within such a grain is 0.10 W/(m K) along a, 0.10 along b and 4.19 along c. Tunnelling isn't calculated again for the mean values without four-phonon scattering and with one isotope of each element, but is held at 1.4 W/(m K).", "By the fitted force constants, the lowest optical mode at Γ is 18 cm⁻¹, moving the atoms mostly perpendicular to c, with 68% of its kinetic energy on Cs and 20% on N; and the lowest mode of the waves that double the cell, at A, is 9 cm⁻¹, moving the atoms mostly perpendicular to c, with 47% of its kinetic energy on Au, 32% on Cs and 10% on N. Under 40 cm⁻¹ the fit can be off by tens of cm⁻¹, and can hide a weak instability. A mode can be low because its atoms are heavy, so these shares needn't show which atom is held most loosely.", "At 600 K its phonons are strongly damped. Heat then also shifts their frequencies, which is left out, and can change the value by a third or more. The widths and the four-phonon share may be too high, and the conductivity too low, since the crystal has stiff bonds, with phonons up to 2222 cm⁻¹, and where such bonds swing, as in a molecular ion, this method can overstate four-phonon scattering.", "In its harmonic spectrum, by frozen waves, a mode at Γ or on the zone's boundary is too soft, beside the calculation's noise, to be sure of its frequency or that it's real.", "The remaining notes are on the crystal's structure and ground state.", "The ground state's band edges weren't searched for again with spin–orbit coupling, so its gap with that may be too wide."]}, "run_times": {"this_property": ["Drawing of randomly displaced supercells: 4 s on 4 vCPUs (AMD EPYC).", "r²SCAN single point, 44 runs: from 9 s (108 atoms, 1 k-point) to 38 s (180 atoms, 2 k-points) on 16 vCPUs (AMD EPYC), summing to 16 min.", "r²SCAN DFPT permittivity and Born charges with their ground state (36 atoms, 32 k-points, further k-points of its own for the field's response): 89 s on 16 vCPUs (AMD EPYC).", "phono3py and FourPhonon, phonon Boltzmann transport with three-phonon scattering and randomly sampled four-phonon processes, after a fit of force constants to given forces (36 atoms, 147 three-phonon q-points): 3.8 min on 16 vCPUs (AMD EPYC).", "Together these used 5.7 vCPU-hours."]}}